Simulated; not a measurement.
{"material": "BaSnO₃/SrHfO₃ on NdScO₃(001)", "family": "junctions of perovskite oxides", "design": {"substrate": "NdScO3", "face": "001", "first": "BaSnO3", "second": "SrHfO3"}, "junction": "BaSnO₃/SrHfO₃ on NdScO₃(001)", "structure": "perovskite", "substrate": "NdScO₃", "face": "(001)", "method": {"program": "dft", "version": "0.2.0 for most permittivities and relaxations of superlattices", "settings": "PAW at 520 eV. Each layer is relaxed in r²SCAN as a strained bulk crystal. Its band edges are those of a dielectric-dependent hybrid, which is PBE0 with its share of exact exchange set once to the inverse of the layer's electronic permittivity in r²SCAN. r²SCAN adds the shifts from a finer k-mesh and from spin–orbit coupling. The potentials at the atoms of an r²SCAN superlattice line up the two layers, whose middles are held while the interfaces relax, and the barriers are the mean of its two interfaces'."}, "check_against_measurements": {"summary": "The barrier for holes was compared with five measured junctions (Schafranek et al., 2011; Treske et al., 2015; Baniecki et al., 2017; Kim et al., 2019; Hoffmann et al., 2026), which are too few for a verdict. Two of the five are photoemission values that their authors think 0.3 and 0.4 eV too small, and two more junctions were left out since laboratories disagree. Its mean error was 0.58 eV in a value, more than the measured values' mean size of 0.34 eV, and 0.43 eV in a change between two junctions, which beats predicting no change (0.73 eV) only through one of the five. Two barriers calculated as 1.1 eV were measured as 0.16 and 0.30 eV, and one calculated as −0.54 eV as 0.15 eV. HSE06, which hadn't been chosen beforehand, did better on the same five, with 0.37 eV in a value and 0.16 eV in a change. The barrier for electrons did worse than predicting no change, with a mean error of 1.2 eV on six junctions, whose values were derived from valence offsets and gaps, or from tunnelling fits that their authors call underestimates (Kim et al., 2017 and 2019; Cho et al., 2021). Alloys and the gaps are unchecked.", "properties": {"barrier for holes": {"bar": "missed, with too few cases, an error in a change of 0.43 eV, against a bar of 0.35 and 0.73 for predicting no change, and an error in a value of 0.58 eV, against a bar of 0.17", "least_change_taken_as_resolved": "0.75 eV"}}, "failed": {"barrier for electrons": "an error in a change of 0.83 eV, against a bar of 0.13 and 0.27 for predicting no change"}}, "warnings": "An alloy is one small ordered cell, the interfaces are undoped, and the atoms don't vibrate. Whether a layer could be grown, or would relax its strain, separate or take another structure, is untested. Each bulk layer keeps a centre of inversion, so a ferroelectric is calculated unpolarised. The superlattice's free planes can polarise. In five junctions with a titanate, barring their moves in the plane changed the r²SCAN line-up by up to 0.05 eV. Relaxed in the DFT code's r²SCAN, eleven alloys' lattice constants lay from 0.1% below to 0.8% above the interpolated ones, so an alloy's strains can be out by that much. Two B cations in equal amounts are in rock-salt order, whose gap may be far from a random alloy's. The layers share an AO plane at one interface and a BO₂ plane at the other, and the barriers are the mean of the two. Those planes leave no charge even where the cations' valences differ, so any electron gas is left out.", "definitions": "The barrier for electrons is the second layer's conduction edge less the first's, and that for holes is the first's valence edge less the second's. Of the four methods, the last is the result, and the only one that the check against measurements speaks of. The substrate only sets the lattice in the plane. Strain is positive under tension, against a lattice that in an alloy is interpolated linearly between calculated ones.", "barriers_from_the_first_layer_into_the_second_eV": {"r²SCAN": {"electrons": 2.661, "holes": -0.104}, "HSE06": {"electrons": 2.865, "holes": -0.179}, "dielectric-dependent hybrid": {"electrons": 2.929, "holes": -0.13}, "that hybrid with spin–orbit coupling": {"electrons": 2.863, "holes": -0.174}}, "calculated_alignment": "staggered (type II)", "layers": [{"material": "BaSnO₃", "is_an_ordered_model_of_an_alloy": false, "strains_along_the_cell_vectors_in_the_plane_percent": [-2.72, -2.72], "principal_strains_in_the_plane_percent": [-2.72, -2.72], "strain_along_the_growth_percent": 2.09, "mean_bonds_A": {"Sn–O": 2.046}, "mean_B_O_B_angles_degrees": {"in the plane": 171.5, "across the plane": 179.9}, "electronic_permittivity_r2scan": 4.25, "share_of_exact_exchange": 0.235, "orbitals_of_the_edges_r2scan": {"valence": {"O 2p": 0.995}, "conduction": {"O 2s": 0.259, "O 2p": 0.055, "Sn 5s": 0.634, "Ba 5s": 0.008, "Ba 6s": 0.045}}, "gap_eV": {"r²SCAN": 2.093, "HSE06": 3.049, "dielectric-dependent hybrid": 3.625, "that hybrid with spin–orbit coupling": 3.632}, "structure_before_relaxing_A": {"symbols": ["O", "O", "O", "O", "O", "O", "O", "O", "O", "O", "O", "O", "Sn", "Sn", "Sn", "Sn", "Ba", "Ba", "Ba", "Ba"], "cell": [[5.683, 0.0, 0.0], [0.0, 5.683, 0.0], [0.0, 0.0, 8.399927]], "positions": [[1.278675, 1.562825, -0.209994], [4.120175, 1.278675, 0.209994], [1.562825, 4.404325, -0.209994], [4.404325, 4.120175, 0.209994], [0.284156, 0.0, 2.099982], [2.557344, 2.8415, 2.099982], [1.562825, 1.278675, 4.409958], [4.404325, 1.562825, 3.98997], [1.278675, 4.120175, 4.409958], [4.120175, 4.404325, 3.98997], [-0.284156, 0.0, 6.299945], [3.125656, 2.8415, 6.299945], [0.0, 0.0, 0.0], [2.8415, 2.8415, 0.0], [0.0, 0.0, 4.199964], [2.8415, 2.8415, 4.199964], [2.8415, 0.0, 2.099982], [0.0, 2.8415, 2.099982], [2.8415, 0.0, 6.299945], [0.0, 2.8415, 6.299945]]}, "structure_after_relaxing_A": {"symbols": ["O", "O", "O", "O", "O", "O", "O", "O", "O", "O", "O", "O", "Sn", "Sn", "Sn", "Sn", "Ba", "Ba", "Ba", "Ba"], "cell": [[5.683, 0.0, 0.0], [0.0, 5.683, 0.0], [0.0, -0.00079, 8.434666]], "positions": [[1.314702, 1.526013, 8.433425], [4.156202, 1.314697, 0.001241], [1.526798, 4.367513, 8.433425], [4.368298, 4.156197, 0.001241], [0.001908, -0.000198, 2.108667], [2.839592, 2.841302, 2.108667], [1.526798, 1.314302, 4.218574], [4.368298, 1.526408, 4.216092], [1.314702, 4.155802, 4.218574], [4.156202, 4.367908, 4.216092], [5.681092, -0.000593, 6.326], [2.843408, 2.840907, 6.326], [-0.0, 0.0, -0.0], [2.8415, 2.8415, -0.0], [-0.0, -0.000395, 4.217333], [2.8415, 2.841105, 4.217333], [2.841884, -0.000198, 2.108667], [-0.000384, 2.841302, 2.108667], [2.841116, -0.000593, 6.326], [0.000384, 2.840907, 6.326]]}}, {"material": "SrHfO₃", "is_an_ordered_model_of_an_alloy": false, "strains_along_the_cell_vectors_in_the_plane_percent": [-1.68, -1.68], "principal_strains_in_the_plane_percent": [-1.68, -1.68], "strain_along_the_growth_percent": 1.14, "mean_bonds_A": {"Hf–O": 2.071}, "mean_B_O_B_angles_degrees": {"in the plane": 155.2, "across the plane": 160.5}, "electronic_permittivity_r2scan": 4.09, "share_of_exact_exchange": 0.244, "orbitals_of_the_edges_r2scan": {"valence": {"O 2p": 0.977, "Hf 5p": 0.01, "Hf 4f": 0.01}, "conduction": {"O 2p": 0.024, "Hf 5d": 0.975}}, "gap_eV": {"r²SCAN": 4.65, "HSE06": 5.734, "dielectric-dependent hybrid": 6.424, "that hybrid with spin–orbit coupling": 6.321}, "structure_before_relaxing_A": {"symbols": ["O", "O", "O", "O", "O", "O", "O", "O", "O", "O", "O", "O", "Hf", "Hf", "Hf", "Hf", "Sr", "Sr", "Sr", "Sr"], "cell": [[5.683, 0.0, 0.0], [0.0, 5.683, 0.0], [0.0, 0.0, 8.257427]], "positions": [[1.278675, 1.562825, -0.20644], [4.120175, 1.278675, 0.20644], [1.562825, 4.404325, -0.20644], [4.404325, 4.120175, 0.20644], [0.284145, 0.0, 2.064357], [2.557355, 2.8415, 2.064357], [1.278675, 1.562825, 4.335153], [4.120175, 1.278675, 3.922274], [1.562825, 4.404325, 4.335153], [4.404325, 4.120175, 3.922274], [-0.284145, 0.0, 6.19307], [3.125645, 2.8415, 6.19307], [0.0, 0.0, 0.0], [2.8415, 2.8415, 0.0], [0.0, 0.0, 4.128713], [2.8415, 2.8415, 4.128713], [2.8415, 0.0, 2.064357], [0.0, 2.8415, 2.064357], [2.8415, 0.0, 6.19307], [0.0, 2.8415, 6.19307]]}, "structure_after_relaxing_A": {"symbols": ["O", "O", "O", "O", "O", "O", "O", "O", "O", "O", "O", "O", "Hf", "Hf", "Hf", "Hf", "Sr", "Sr", "Sr", "Sr"], "cell": [[5.683, 0.0, 0.0], [0.0, 5.683, 0.0], [0.0, 0.0, 8.267178]], "positions": [[1.171986, 1.669732, 8.000847], [4.013486, 1.171768, 0.266331], [1.669514, 4.511232, 8.000847], [4.511014, 4.013268, 0.266331], [0.347432, 0.077389, 2.066794], [2.494068, 2.918889, 2.066794], [1.171986, 1.669732, 4.39992], [4.013486, 1.171768, 3.867258], [1.669514, 4.511232, 4.39992], [4.511014, 4.013268, 3.867258], [5.335568, -0.077389, 6.200383], [3.188932, 2.764111, 6.200383], [0.0, -0.0, -0.0], [2.8415, 2.8415, -0.0], [0.0, 0.0, 4.133589], [2.8415, 2.8415, 4.133589], [2.86239, -0.149302, 2.066794], [-0.02089, 2.692198, 2.066794], [2.82061, 0.149302, 6.200383], [0.02089, 2.990802, 6.200383]]}}], "superlattice": {"thicknesses_A": {"BaSnO₃": 23.2, "SrHfO₃": 26.9}, "atoms_held": [1, 3, 6, 8, 11, 14, 17, 20, 23, 26, 29, 31, 34, 36, 39, 42, 45, 48, 51, 53, 56, 59, 63, 66, 70, 73, 76, 79, 82, 85, 89, 92, 95, 98, 102, 105, 108, 111, 115, 118], "structure_before_relaxing_A": {"symbols": ["O", "O", "O", "O", "O", "O", "O", "O", "O", "O", "O", "O", "O", "O", "O", "O", "O", "O", "O", "O", "O", "O", "O", "O", "O", "O", "O", "O", "O", "O", "O", "O", "O", "Sn", "Sn", "Sn", "Sn", "Sn", "Sn", "Sn", "Sn", "Sn", "Sn", "Sn", "Ba", "Ba", "Ba", "Ba", "Ba", "Ba", "Ba", "Ba", "Ba", "Ba", "Ba", "O", "O", "O", "O", "O", "O", "O", "O", "O", "O", "O", "O", "O", "O", "O", "O", "O", "O", "O", "O", "O", "O", "O", "O", "O", "O", "O", "O", "O", "O", "O", "O", "O", "O", "O", "O", "O", "O", "O", "Hf", "Hf", "Hf", "Hf", "Hf", "Hf", "Hf", "Hf", "Hf", "Hf", "Hf", "Hf", "Hf", "Sr", "Sr", "Sr", "Sr", "Sr", "Sr", "Sr", "Sr", "Sr", "Sr", "Sr", "Sr", "Sr"], "cell": [[5.683, 0.0, 0.0], [0.0, 5.683, 0.0], [0.0, -0.002172, 50.06366]], "positions": [[1.314702, 1.524631, 50.062419], [1.314702, 1.526013, 8.433425], [1.314702, 1.525223, 16.868091], [4.156202, 1.313907, 8.435907], [4.156202, 1.313117, 16.870573], [1.526798, 4.366131, 50.062419], [1.526798, 4.367513, 8.433425], [1.526798, 4.366723, 16.868091], [4.368298, 4.155407, 8.435907], [4.368298, 4.154617, 16.870573], [0.001908, 5.682802, 2.108667], [0.001908, 5.682012, 10.543333], [0.001908, 5.681222, 18.977999], [2.839592, 2.841302, 2.108667], [2.839592, 2.840512, 10.543333], [2.839592, 2.839722, 18.977999], [1.526798, 1.314302, 4.218574], [1.526798, 1.313512, 12.65324], [1.526798, 1.312722, 21.087906], [4.368298, 1.526408, 4.216092], [4.368298, 1.525618, 12.650758], [4.368298, 1.524828, 21.085424], [1.314702, 4.155802, 4.218574], [1.314702, 4.155012, 12.65324], [1.314702, 4.154222, 21.087906], [4.156202, 4.367908, 4.216092], [4.156202, 4.367118, 12.650758], [4.156202, 4.366328, 21.085424], [5.681092, 5.682407, 6.326], [5.681092, 5.681617, 14.760666], [2.843408, 2.840907, 6.326], [2.843408, 2.840117, 14.760666], [2.843408, 2.839327, 23.195332], [-0.0, 0.0, -0.0], [-0.0, 5.68221, 8.434666], [-0.0, 5.68142, 16.869332], [2.8415, 2.84071, 8.434666], [2.8415, 2.83992, 16.869332], [-0.0, 5.682605, 4.217333], [-0.0, 5.681815, 12.651999], [-0.0, 5.681025, 21.086665], [2.8415, 2.841105, 4.217333], [2.8415, 2.840315, 12.651999], [2.8415, 2.839525, 21.086665], [2.841884, 5.682802, 2.108667], [2.841884, 5.682012, 10.543333], [2.841884, 5.681222, 18.977999], [5.682616, 2.841302, 2.108667], [5.682616, 2.840512, 10.543333], [5.682616, 2.839722, 18.977999], [2.841116, 5.682407, 6.326], [2.841116, 5.681617, 14.760666], [0.000384, 2.840907, 6.326], [0.000384, 2.840117, 14.760666], [0.000384, 2.839327, 23.195332], [1.171986, 1.66756, 24.995795], [1.171986, 1.66756, 33.262973], [1.171986, 1.667559, 41.530151], [4.013486, 1.169596, 25.528457], [4.013486, 1.169596, 33.795635], [4.013486, 1.169596, 42.062813], [4.013486, 1.171768, 0.266331], [1.669514, 4.509059, 24.995795], [1.669514, 4.509059, 33.262973], [1.669514, 4.509059, 41.530151], [4.511014, 4.011095, 25.528457], [4.511014, 4.011095, 33.795635], [4.511014, 4.011095, 42.062813], [4.511014, 4.013268, 0.266331], [0.347432, 0.075217, 27.32892], [0.347432, 0.075217, 35.596098], [0.347432, 0.075217, 43.863276], [2.494068, 2.916716, 27.32892], [2.494068, 2.916716, 35.596098], [2.494068, 2.916716, 43.863276], [1.171986, 1.66756, 29.662046], [1.171986, 1.66756, 37.929224], [1.171986, 1.66756, 46.196402], [4.013486, 1.169596, 29.129384], [4.013486, 1.169596, 37.396562], [4.013486, 1.169595, 45.66374], [1.669514, 4.509059, 29.662046], [1.669514, 4.509059, 37.929224], [1.669514, 4.509059, 46.196402], [4.511014, 4.011095, 29.129384], [4.511014, 4.011095, 37.396562], [4.511014, 4.011095, 45.66374], [5.335568, 5.603439, 23.195331], [5.335568, 5.603438, 31.462509], [5.335568, 5.603438, 39.729687], [5.335568, 5.603438, 47.996865], [3.188932, 2.761939, 31.462509], [3.188932, 2.761939, 39.729687], [3.188932, 2.761939, 47.996865], [-0.0, 5.680827, 25.262126], [-0.0, 5.680828, 33.529304], [-0.0, 5.680828, 41.796482], [2.8415, 2.839328, 25.262126], [2.8415, 2.839328, 33.529304], [2.8415, 2.839328, 41.796482], [2.8415, 2.8415, 0.0], [-0.0, 5.680828, 29.395715], [-0.0, 5.680828, 37.662893], [-0.0, 5.680828, 45.930071], [2.8415, 2.839328, 29.395715], [2.8415, 2.839327, 37.662893], [2.8415, 2.839327, 45.930071], [2.86239, 5.531526, 27.32892], [2.86239, 5.531526, 35.596098], [2.86239, 5.531526, 43.863276], [5.66211, 2.690026, 27.32892], [5.66211, 2.690026, 35.596098], [5.66211, 2.690025, 43.863276], [2.82061, 0.14713, 23.195331], [2.82061, 0.14713, 31.462509], [2.82061, 0.14713, 39.729687], [2.82061, 0.14713, 47.996865], [0.02089, 2.988629, 31.462509], [0.02089, 2.988629, 39.729687], [0.02089, 2.988629, 47.996865]]}, "structure_after_relaxing_A": {"symbols": ["O", "O", "O", "O", "O", "O", "O", "O", "O", "O", "O", "O", "O", "O", "O", "O", "O", "O", "O", "O", "O", "O", "O", "O", "O", "O", "O", "O", "O", "O", "O", "O", "O", "Sn", "Sn", "Sn", "Sn", "Sn", "Sn", "Sn", "Sn", "Sn", "Sn", "Sn", "Ba", "Ba", "Ba", "Ba", "Ba", "Ba", "Ba", "Ba", "Ba", "Ba", "Ba", "O", "O", "O", "O", "O", "O", "O", "O", "O", "O", "O", "O", "O", "O", "O", "O", "O", "O", "O", "O", "O", "O", "O", "O", "O", "O", "O", "O", "O", "O", "O", "O", "O", "O", "O", "O", "O", "O", "O", "Hf", "Hf", "Hf", "Hf", "Hf", "Hf", "Hf", "Hf", "Hf", "Hf", "Hf", "Hf", "Hf", "Sr", "Sr", "Sr", "Sr", "Sr", "Sr", "Sr", "Sr", "Sr", "Sr", "Sr", "Sr", "Sr"], "cell": [[5.683, 0.0, 0.0], [0.0, 5.683, 0.0], [0.0, -0.002172, 50.06366]], "positions": [[1.225645, 1.606765, 49.901445], [1.314702, 1.526013, 8.433425], [1.310691, 1.528832, 16.857801], [4.156202, 1.313907, 8.435907], [4.156379, 1.315925, 16.876694], [1.591665, 4.461541, 49.902118], [1.526798, 4.367513, 8.433425], [1.527253, 4.369717, 16.85066], [4.368298, 4.155407, 8.435907], [4.36673, 4.155767, 16.875662], [0.078813, 5.689709, 2.116165], [0.001908, 5.682012, 10.543333], [0.025929, 5.673594, 18.972811], [2.769791, 2.846487, 2.120014], [2.839592, 2.840512, 10.543333], [2.80763, 2.843011, 18.972651], [1.529491, 1.309889, 4.258114], [1.526798, 1.313512, 12.65324], [1.592398, 1.240028, 21.165295], [4.36296, 1.517819, 4.193184], [4.368298, 1.525618, 12.650758], [4.416835, 1.575341, 21.005457], [1.312387, 4.152148, 4.257012], [1.314702, 4.155012, 12.65324], [1.275417, 4.117514, 21.116361], [4.163717, 4.360255, 4.192587], [4.156202, 4.367118, 12.650758], [4.076405, 4.439158, 21.087775], [5.665988, 5.681796, 6.330199], [5.681092, 5.681617, 14.760666], [2.859006, 2.840815, 6.329756], [2.843408, 2.840117, 14.760666], [2.926303, 2.784015, 23.158028], [-0.013273, 0.015921, -0.013441], [0.0, 5.68221, 8.434666], [0.000848, 5.682305, 16.865624], [2.8415, 2.84071, 8.434666], [2.838142, 2.84145, 16.865465], [0.00633, 5.680864, 4.222852], [0.0, 5.681815, 12.651999], [-0.008744, 5.682165, 21.080505], [2.83609, 2.839451, 4.223557], [2.8415, 2.840315, 12.651999], [2.8444, 2.837504, 21.07974], [2.847443, 5.677657, 2.136712], [2.841884, 5.682012, 10.543333], [2.840498, 5.686027, 18.974612], [5.677684, 2.834258, 2.134966], [5.682616, 2.840512, 10.543333], [5.680767, 2.845995, 18.955765], [2.842531, 5.678911, 6.331203], [2.841116, 5.681617, 14.760666], [-0.0004, 2.837351, 6.331043], [0.000384, 2.840117, 14.760666], [0.002681, 2.845634, 23.141864], [1.147408, 1.686828, 25.211692], [1.171986, 1.66756, 33.262973], [1.169107, 1.671865, 41.53654], [4.002735, 1.143608, 25.38907], [4.013486, 1.169596, 33.795635], [4.005962, 1.165274, 42.051408], [4.068974, 1.230055, 0.089069], [1.735355, 4.558418, 25.063134], [1.669514, 4.509059, 33.262973], [1.671116, 4.513759, 41.53656], [4.530261, 3.987764, 25.458187], [4.511014, 4.011095, 33.795635], [4.517233, 4.006827, 42.051747], [4.459816, 4.08541, 0.087111], [0.277985, 0.019806, 27.330235], [0.347432, 0.075217, 35.596098], [0.319258, 0.07497, 43.862155], [2.570343, 2.927075, 27.329462], [2.494068, 2.916716, 35.596098], [2.518727, 2.915747, 43.857936], [1.165291, 1.674537, 29.624867], [1.171986, 1.66756, 37.929224], [1.130754, 1.713621, 46.142002], [3.999367, 1.151182, 29.140895], [4.013486, 1.169596, 37.396562], [3.986585, 1.150543, 45.715387], [1.681045, 4.515856, 29.644538], [1.669514, 4.509059, 37.929224], [1.709232, 4.554264, 46.139623], [4.538201, 3.984028, 29.185901], [4.511014, 4.011095, 37.396562], [4.534303, 3.99094, 45.716447], [5.544999, 5.686644, 23.159429], [5.344834, 5.613001, 31.465602], [5.335568, 5.603438, 39.729687], [5.432201, 5.634471, 47.991005], [3.179384, 2.754779, 31.465555], [3.188932, 2.761939, 39.729687], [3.081157, 2.794538, 47.994519], [0.025643, 5.657818, 25.26451], [0.0, 5.680828, 33.529304], [-0.004235, 5.683635, 41.792767], [2.829854, 2.826086, 25.264914], [2.8415, 2.839328, 33.529304], [2.844528, 2.842146, 41.791387], [2.853977, 2.85823, -0.01153], [-0.006185, 5.678078, 29.401593], [0.0, 5.680828, 37.662893], [0.008926, 5.683358, 45.928591], [2.853055, 2.842834, 29.401398], [2.8415, 2.839327, 37.662893], [2.828314, 2.841391, 45.921849], [2.849972, 5.559674, 27.295699], [2.86239, 5.531526, 35.596098], [2.854562, 5.543135, 43.866654], [5.681558, 2.708126, 27.33955], [5.66211, 2.690026, 35.596098], [5.666685, 2.701238, 43.866939], [2.866211, 0.021478, 23.115434], [2.82267, 0.144008, 31.460013], [2.82061, 0.14713, 39.729687], [2.839506, 0.107133, 48.016813], [0.022249, 2.984035, 31.458301], [0.02089, 2.988629, 39.729687], [-0.008304, 2.951208, 48.016385]]}}, "run_times": ["r²SCAN relaxation of a strained layer in the DFT code, 4 runs (20 atoms): 24 to 54 s each on 16 vCPUs (AMD EPYC, Intel Xeon).", "r²SCAN bands and permittivity of a strained layer in the DFT code, 2 runs (20 atoms): 70 to 74 s each on 16 vCPUs (AMD EPYC).", "r²SCAN, HSE06, dielectric-dependent hybrid and spin–orbit levels of a strained layer in the DFT code, 2 runs (20 atoms): 117 to 237 s each on 16 vCPUs (AMD EPYC, Intel Xeon).", "r²SCAN relaxation of the superlattice (120 atoms): 340 s on 16 vCPUs (Intel Xeon)."]}